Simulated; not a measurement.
{"formula": "Sr3AgF7", "space_group": "Cmcm", "property": "band gap", "method": {"name": "HSE06, without phonons or spin–orbit coupling, but for the values that name the coupling", "program": "dft"}, "notes": ["Coordinates of k are in the reciprocal axes of the conventional cell."], "values": {"band_gap_eV": 4.31, "gap_type": "direct", "valence_top_at": "Γ", "conduction_bottom_at": "Γ", "least_direct_gap_eV": 4.31, "band_gap_with_spin_orbit_eV": 4.26}, "structure": {"cell": {"a": 11.116, "b": 8.228, "c": 8.042}, "sites": [["Ag", "4a", 0, 0, 0], ["Sr", "4b", 0, 0.5, 0], ["Sr", "8g", 0.2187, 0.2055, 0.25], ["F", "4c", 0, 0.1352, 0.25], ["F", "8g", 0.1384, 0.4767, 0.25], ["F", "16h", 0.1303, 0.2472, 0.5336]], "relaxed_in": "r²SCAN", "starting_structure": "a calculated one from the Alexandria database"}, "ground_state": {"method": "r²SCAN", "program": "dft", "energy_above_hull_meV_per_atom": 108, "band_gap_eV": 2.87, "magnetic_order": "none"}, "notes_on_the_results": {"notes": ["The valence bands are as high at the zone-boundary point k = (1, 0, 0), to within 0.01 eV.", "The gap with spin–orbit coupling is HSE06's, less the 0.05 eV that the coupling takes from the gap in r²SCAN on this structure."], "on_the_method": {"known_error": "In our tests on ten ionic halides to which it gave 4 to 6 eV, HSE06 was 1.1 to 2.6 eV narrower than the measured band gap."}}, "run_times": {"this_property": ["HSE06 single point with band energies (22 atoms, 36 k-points, bands at 3 k-points): 29 s on 16 vCPUs (AMD EPYC).", "r²SCAN+SOC single point with band energies (22 atoms, 36 k-points, with a search for the band edges over many further k-points): 21 s on 16 vCPUs (AMD EPYC).", "Together these used 13 vCPU-minutes.", "Of these, the runs added for a study of the band edges with spin–orbit coupling (methods run: r²SCAN+SOC) used 5.6 vCPU-minutes.", "A calculation may also rest on runs that weren't added for it."]}}